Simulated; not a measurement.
{"material": "amorphous SiO₂/largely crystalline HfO₂ with an oxide layer of 50% Ba and 50% Sc", "family": "dipole layers between amorphous silica and largely crystalline hafnia", "design": {"dopant": "Sc", "codopant": "Ba", "share": 50}, "added_cations_1e14_per_cm2": {"Ba": 3.63, "Sc": 3.63}, "method": "Learned potentials made this structure. NEP89 quenched the two films, and PET-MAD relaxed them, and then, with every mass set to 25 u, melted the middle of the stack at 5000 K, held it at 3200 K for 4.5 ps, cooled it to 1400 K in 9 ps and then to 100 K, and relaxed it. r²SCAN at 500 eV (PAW, Γ point, dipole correction) then relaxed it for up to 12 steps, towards 0.12 eV/Å. Atoms tagged 0 stayed where the potentials put them, and those tagged 2 moved as one body. The undoped stacks' and crystalline oxides' values were calculated beforehand in the DFT code, with the same PAW files. A threshold shift is the vacuum step of a blank, which is the same stack with a layer of HfO₂, less this stack's.", "check_against_measurements": "This method missed its check: for six elements, differences between mean shifts were 0.32 V off, where 0.25 was allowed and predicting no change gives 0.44. That supports a large change's direction, and not its size. The other quantities are unchecked. No measured shift was compared for Ba. Measured with Sc alone, in other stacks: −0.05 V for a whole film of its oxide, with fixed charge taken out (Adachi et al., ECS Transactions 11(4), 157, 2007).", "limits": "There is no silicon channel, gate metal or fixed charge, and the layer was put at the interface by hand. The potentials have no explicit long-range electrostatics. PET-MAD's energies favour large dipoles more than r²SCAN's do, so it probably exaggerates differences between layers. The slab's free faces can set its gap. The melt's height is fixed by an assumed volume for each oxide, which the added thickness mostly repeats.", "note": "This is one small glass. Its step scatters from glass to glass by 0.6 to 1.2 V, depending on the layer, so only the mean of many is a prediction. A state's shares are as the DFT code divides it among the atoms, and another division would give other shares.", "zero_of_the_shifts": "The blank only adds HfO₂ to HfO₂, which should shift nothing, yet its vacuum step lies 0.26 ± 0.05 V from that of the stack with no layer, for an unknown cause. So the zero of these shifts is unsure by about that much, and those from the blank were mostly more negative than the measured ones.", "threshold_shift_of_all_cells_V": {"mean": -0.88, "standard_error": 0.081, "cells": 128, "mean_from_the_stack_with_no_layer": -0.615}, "r2SCAN": {"vacuum_step_hafnia_less_silica_eV": -0.905, "slab_gap_eV": 4.209, "highest_filled_state_shares": {"Si": 0.0, "O": 0.92, "Hf": 0.01, "Ba": 0.03, "Sc": 0.04}, "lowest_empty_state_shares": {"Si": 0.0, "O": 0.42, "Hf": 0.58, "Ba": 0.0, "Sc": 0.0}, "threshold_shift_V": -0.361, "largest_force_left_eV_per_angstrom": 0.105, "dopants": {"Ba": {"effective_coordination_number": 5.82, "oxygen_bond_angstrom": 2.719, "share_of_its_oxygens_on_Si": 0.4, "share_of_its_oxygens_on_Hf": 0.6}, "Sc": {"effective_coordination_number": 4.21, "oxygen_bond_angstrom": 2.018, "share_of_its_oxygens_on_Si": 0.38, "share_of_its_oxygens_on_Hf": 0.56}}, "Si_O_Si_bridges": 44, "oxygens_on_one_Si": 8, "O_O_bonds": 0}, "structure_from_the_learned_potentials": {"cell_angstrom": [10.5, 10.5, 29.0], "elements": "Si O Si O O O O O O Si O O Si O O O Si O O O Si O O O Si O O O O O Si O Si Si Si Si Si Si O O O O O Si Si O O O Si O O Si O Si Si O O Si O Si O O O O Si O O O O O Si O O O O Hf O O O O Hf O O Hf O Hf Hf O O O O O Hf O Hf O Hf O Hf Hf Hf O Hf O Hf O Hf O Hf O O Hf O O Hf O Hf O O O O O O Hf Hf Hf Hf O O O O Hf O O O O O O O O O Hf O O O Ba O Ba O O O O O Sc Sc Ba Sc Ba Sc O O O", "tags": "110101100111101110000000111110101111000111001001001010011001101110010001122221121222121211112112111212122211222112112211121112211222222211112212111111111111111111", "positions_angstrom": [[9.521, 2.333, 11.158], [3.388, 2.668, 13.768], [9.562, 9.841, 6.342], [10.316, 6.723, 11.126], [8.583, 8.67, 5.734], [0.604, 1.762, 11.435], [10.068, 0.121, 14.188], [3.155, 3.699, 7.897], [9.185, 4.072, 5.638], [4.775, 6.256, 10.724], [2.25, 0.571, 9.716], [10.073, 9.405, 11.892], [7.556, 7.32, 9.455], [2.905, 9.26, 7.63], [3.592, 8.974, 10.18], [5.94, 3.003, 9.885], [2.369, 9.495, 9.25], [1.441, 1.63, 7.333], [7.373, 2.01, 5.817], [2.531, 6.176, 7.347], [7.741, 3.559, 6.268], [5.068, 5.57, 7.627], [2.299, 7.861, 5.407], [6.284, 1.317, 8.088], [9.184, 10.389, 12.864], [1.322, 3.08, 9.602], [8.64, 8.391, 10.068], [8.493, 2.022, 9.886], [8.812, 1.386, 12.286], [8.574, 0.166, 7.359], [6.196, 9.234, 13.579], [7.752, 3.458, 7.924], [3.898, 8.82, 11.78], [7.156, 2.415, 9.006], [4.954, 3.218, 11.127], [4.959, 2.904, 13.856], [7.122, 0.737, 6.832], [2.515, 6.272, 5.73], [0.587, 4.054, 7.353], [3.438, 2.601, 10.946], [5.629, 2.54, 12.426], [3.614, 5.789, 9.691], [2.121, 0.061, 5.429], [1.067, 1.28, 5.764], [9.122, 5.551, 11.16], [4.037, 5.784, 5.253], [10.129, 0.573, 5.43], [0.945, 8.752, 9.711], [3.575, 5.255, 8.182], [0.416, 9.106, 6.854], [9.602, 3.969, 11.246], [7.108, 8.424, 6.433], [8.227, 5.747, 12.478], [5.492, 5.781, 6.067], [1.964, 9.177, 6.304], [4.111, 7.167, 11.893], [6.103, 7.646, 13.873], [1.657, 3.068, 8.069], [7.347, 8.009, 7.993], [1.978, 1.939, 10.542], [8.282, 5.868, 9.76], [6.373, 9.893, 6.274], [2.728, 9.238, 12.771], [5.133, 4.839, 11.459], [10.165, 8.311, 10.676], [0.985, 2.749, 5.055], [1.237, 5.369, 5.182], [6.062, 7.072, 10.13], [6.233, 7.219, 5.801], [6.572, 4.59, 5.741], [0.334, 4.105, 5.752], [7.754, 9.719, 13.297], [5.702, 10.007, 14.907], [2.378, 8.22, 22.125], [0.615, 3.287, 23.94], [4.126, 7.106, 22.411], [5.872, 5.7, 21.926], [0.689, 9.614, 19.651], [6.03, 9.327, 18.056], [7.631, 0.48, 23.876], [5.772, 0.164, 19.673], [4.122, 3.291, 23.938], [0.621, 0.478, 23.882], [4.12, 1.855, 22.413], [7.267, 5.357, 15.472], [0.626, 7.104, 22.418], [9.322, 5.706, 19.778], [7.618, 3.289, 23.936], [7.57, 9.543, 20.096], [5.968, 3.882, 18.309], [7.431, 1.589, 20.145], [4.125, 1.577, 20.311], [9.369, 4.439, 23.513], [8.985, 9.423, 17.972], [5.887, 5.467, 19.818], [2.365, 0.443, 21.928], [7.889, 2.974, 18.749], [4.22, 6.862, 20.295], [2.375, 2.967, 15.48], [2.368, 4.438, 23.513], [9.358, 0.03, 19.74], [5.87, 2.971, 22.118], [6.099, 3.912, 16.206], [4.119, 5.73, 23.879], [0.616, 1.853, 22.411], [4.133, 8.538, 23.94], [7.568, 8.118, 18.595], [2.057, 3.916, 18.819], [5.872, 4.44, 23.507], [7.626, 8.539, 23.937], [5.877, 8.223, 22.116], [2.345, 0.2, 19.909], [1.708, 4.73, 15.023], [9.37, 5.699, 21.932], [2.547, 5.659, 19.763], [3.937, 3.475, 16.659], [9.38, 9.691, 23.509], [9.38, 8.221, 22.124], [7.674, 4.437, 20.105], [4.198, 4.35, 20.007], [7.823, 3.017, 16.72], [0.631, 8.536, 23.945], [5.3, 1.29, 18.001], [4.007, 2.848, 18.646], [0.656, 2.535, 18.39], [7.622, 1.855, 22.407], [5.879, 9.688, 23.508], [9.046, 6.691, 18.069], [2.433, 1.377, 18.265], [5.874, 0.446, 21.926], [7.618, 5.732, 23.885], [7.626, 7.106, 22.412], [4.123, 0.48, 23.881], [2.368, 2.967, 22.128], [9.375, 0.446, 21.921], [2.363, 5.695, 21.93], [3.975, 9.553, 19.686], [0.593, 2.634, 16.416], [0.659, 6.487, 20.189], [7.647, 6.92, 20.293], [0.62, 5.728, 23.89], [2.378, 9.689, 23.513], [0.626, 1.616, 20.287], [9.369, 2.973, 22.119], [5.981, 6.704, 18.23], [0.777, 8.193, 17.46], [5.304, 9.52, 12.226], [8.092, 0.537, 15.952], [9.33, 1.477, 18.345], [5.187, 4.503, 14.261], [3.586, 8.866, 16.753], [1.199, 8.299, 15.051], [9.736, 4.036, 18.674], [4.333, 7.979, 18.352], [4.341, 0.067, 16.29], [3.174, 6.819, 14.724], [1.53, 9.966, 14.241], [9.777, 4.9, 15.866], [6.677, 5.821, 13.661], [2.642, 0.741, 15.418], [5.819, 2.229, 15.066], [2.771, 6.652, 18.104]]}, "structure_after_r2SCAN": {"cell_angstrom": [10.5, 10.5, 29.0], "elements": "Si O Si O O O O O O Si O O Si O O O Si O O O Si O O O Si O O O O O Si O Si Si Si Si Si Si O O O O O Si Si O O O Si O O Si O Si Si O O Si O Si O O O O Si O O O O O Si O O O O Hf O O O O Hf O O Hf O Hf Hf O O O O O Hf O Hf O Hf O Hf Hf Hf O Hf O Hf O Hf O Hf O O Hf O O Hf O Hf O O O O O O Hf Hf Hf Hf O O O O Hf O O O O O O O O O Hf O O O Ba O Ba O O O O O Sc Sc Ba Sc Ba Sc O O O", "tags": "110101100111101110000000111110101111000111001001001010011001101110010001122221121222121211112112111212122211222112112211121112211222222211112212111111111111111111", "positions_angstrom": [[9.505, 2.264, 11.158], [3.568, 2.382, 13.871], [9.562, 9.841, 6.342], [10.309, 6.656, 11.134], [8.583, 8.67, 5.734], [0.594, 1.719, 11.408], [10.064, -0.016, 14.232], [3.155, 3.699, 7.897], [9.185, 4.072, 5.638], [4.79, 6.201, 10.742], [2.24, 0.54, 9.7], [10.056, 9.328, 11.912], [7.558, 7.28, 9.446], [2.905, 9.26, 7.63], [3.595, 8.957, 10.211], [5.917, 3.014, 9.87], [2.373, 9.462, 9.266], [1.441, 1.63, 7.333], [7.373, 2.01, 5.817], [2.531, 6.176, 7.347], [7.741, 3.559, 6.268], [5.068, 5.57, 7.627], [2.299, 7.861, 5.407], [6.284, 1.317, 8.088], [9.178, 10.309, 12.898], [1.355, 3.064, 9.607], [8.65, 8.338, 10.065], [8.456, 1.973, 9.896], [8.834, 1.308, 12.304], [8.574, 0.166, 7.359], [6.207, 9.085, 13.641], [7.752, 3.458, 7.924], [3.883, 8.753, 11.814], [7.141, 2.416, 9.01], [4.957, 3.165, 11.15], [5.122, 2.738, 13.893], [7.122, 0.737, 6.832], [2.515, 6.272, 5.73], [0.587, 4.054, 7.353], [3.442, 2.532, 10.992], [5.713, 2.482, 12.401], [3.622, 5.77, 9.695], [2.121, 0.061, 5.429], [1.067, 1.28, 5.764], [9.106, 5.489, 11.131], [4.037, 5.784, 5.253], [10.129, 0.573, 5.43], [0.951, 8.706, 9.728], [3.575, 5.255, 8.182], [0.416, 9.106, 6.854], [9.588, 3.904, 11.216], [7.108, 8.424, 6.433], [8.184, 5.663, 12.429], [5.492, 5.781, 6.067], [1.964, 9.177, 6.304], [4.106, 7.107, 11.9], [6.169, 7.482, 13.89], [1.657, 3.068, 8.069], [7.347, 8.009, 7.993], [1.982, 1.9, 10.543], [8.293, 5.826, 9.716], [6.373, 9.893, 6.274], [2.687, 9.138, 12.779], [5.086, 4.781, 11.493], [10.169, 8.246, 10.69], [0.985, 2.749, 5.055], [1.237, 5.369, 5.182], [6.071, 7.018, 10.131], [6.233, 7.219, 5.801], [6.572, 4.59, 5.741], [0.334, 4.105, 5.752], [7.746, 9.629, 13.342], [5.726, 9.785, 15.012], [2.569, 7.698, 22.247], [0.806, 2.764, 24.062], [4.318, 6.584, 22.534], [6.064, 5.177, 22.048], [0.878, 9.129, 19.731], [6.205, 8.82, 18.206], [7.822, -0.043, 23.999], [5.955, -0.336, 19.793], [4.314, 2.768, 24.06], [0.813, -0.045, 24.005], [4.312, 1.333, 22.536], [7.443, 5.066, 15.554], [0.818, 6.581, 22.54], [9.509, 5.214, 19.91], [7.81, 2.767, 24.058], [7.77, 9.044, 20.224], [6.147, 3.404, 18.432], [7.624, 1.088, 20.248], [4.322, 1.085, 20.423], [9.56, 3.917, 23.635], [9.155, 8.946, 18.079], [6.065, 4.977, 19.937], [2.556, -0.079, 22.05], [8.07, 2.505, 18.866], [4.414, 6.364, 20.408], [2.563, 2.659, 15.591], [2.56, 3.916, 23.636], [9.54, -0.451, 19.837], [6.062, 2.448, 22.24], [6.293, 3.608, 16.312], [4.311, 5.208, 24.002], [0.808, 1.33, 22.533], [4.324, 8.016, 24.062], [7.754, 7.627, 18.718], [2.257, 3.425, 18.932], [6.063, 3.918, 23.63], [7.818, 8.017, 24.06], [6.069, 7.701, 22.239], [2.529, -0.288, 20.024], [1.868, 4.427, 15.179], [9.561, 5.177, 22.055], [2.73, 5.165, 19.889], [4.149, 3.035, 16.77], [9.571, 9.169, 23.631], [9.572, 7.698, 22.247], [7.856, 3.941, 20.226], [4.384, 3.856, 20.139], [7.996, 2.673, 16.823], [0.823, 8.014, 24.068], [5.496, 0.803, 18.104], [4.212, 2.375, 18.766], [0.855, 2.053, 18.495], [7.813, 1.333, 22.529], [6.071, 9.166, 23.63], [9.236, 6.192, 18.193], [2.641, 0.875, 18.36], [6.066, -0.076, 22.048], [7.809, 5.209, 24.007], [7.818, 6.584, 22.535], [4.315, -0.043, 24.004], [2.559, 2.445, 22.25], [9.567, -0.076, 22.044], [2.554, 5.172, 22.052], [4.149, 9.061, 19.802], [0.804, 2.257, 16.537], [0.845, 5.981, 20.323], [7.827, 6.422, 20.41], [0.812, 5.206, 24.012], [2.57, 9.166, 23.636], [0.821, 1.117, 20.395], [9.56, 2.451, 22.242], [6.163, 6.199, 18.328], [0.962, 7.724, 17.544], [5.285, 9.422, 12.319], [8.135, 0.127, 16.095], [9.515, 1.008, 18.435], [5.274, 4.334, 14.359], [3.692, 8.432, 16.882], [1.252, 8.078, 15.101], [9.938, 3.542, 18.831], [4.501, 7.494, 18.454], [4.339, -0.314, 16.454], [3.191, 6.556, 14.623], [1.522, 9.763, 14.317], [9.924, 4.475, 16.061], [6.784, 5.647, 13.788], [2.723, 0.422, 15.502], [6.102, 2.067, 15.008], [2.936, 6.174, 18.243]]}, "run_times": ["melt and quench of 2 cells with the learned potential PET-MAD, 64 runs (162 atoms): 1,989 to 7,762 s each on 4 vCPUs (AMD EPYC, Intel Xeon).", "r²SCAN relaxation, 128 runs (162 atoms): 109 to 644 s each on 16 vCPUs (AMD EPYC, Intel Xeon).", "HSE06 single point, 4 runs (162 atoms): 524 to 730 s each on 16 vCPUs (AMD EPYC)."]}